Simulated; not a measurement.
{"formula": "AgGaTe2", "space_group": "I-42d", "property": "point defect", "of": {"defect": "interstitial Ga"}, "method": {"name": "HSE06 supercell at one k-point, with the atoms relaxed from where r²SCAN+rVV10 left them after a search in PBEsol, and corrected for its size, with r²SCAN+rVV10's changes of energy in a larger supercell of 96 atoms", "program": "VASP 6.6.1, with our DFT code for the band gap and the permittivities, and pydefect 0.10.1 for the correction", "known_error": "This sort of defect wasn't checked systematically, but donors' levels deeper than 0.1 eV were 0.3 eV from measured ones on average, and anion vacancies' 0.5 eV; those tests had no larger supercell and no relaxation in the hybrid."}, "notes": ["Charges from +3 to −1 were calculated, in a supercell of 48 atoms whose images lie 11.7 Å apart. There, at one mean-value k-point, away from Γ, VASP relaxed 19 defect structures with PBEsol, and then, with r²SCAN+rVV10, the best at each charge that the defect held. A relaxation stops, often at its first step in the second functional, once it is predicted to gain under 4 meV more in the first or 8 meV in the second, and that gain is counted. One that runs out of steps may have up to 50 meV left. The size correction (after Kumagai and Oba) uses a static permittivity of 11.9 to 12.3 by axis.", "Only its likeliest places were calculated, so a lower one may have been missed. Only the nearest neighbours are listed, so longer bonds may be left out.", "A shallow level's depth isn't the hybrid's own, since the model takes its mass and permittivity from the study in r²SCAN.", "The remaining notes are on the crystal's structure and ground state.", "r²SCAN+rVV10 puts Cu's and Ag's filled d levels too high, so such a compound's gap is typically 0.6 to 1.1 eV too narrow, and can close.", "With spin–orbit coupling a gap in r²SCAN+rVV10 is usually too narrow, so it needn't be nearer the real one than the gap without."], "caution": "The crystal's structure or ground state is in some doubt; see the notes after the results.", "values": {"host_band_gap_eV": 1.27, "stable_charges": [1, 0], "transition_levels": [{"charges": "+1/0", "above_valence_band_eV": 1.27, "below_conduction_band_eV": 0.0, "kind": "shallow donor"}]}, "structure": {"cell": {"a": 6.327, "c": 12.049}, "sites": [["Ag", "4a", 0, 0, 0], ["Ga", "4b", 0, 0, 0.5], ["Te", "8d", 0.2685, 0.25, 0.125]], "relaxed_in": "r²SCAN+rVV10", "starting_structure": "a measured one from the Crystallography Open Database"}, "ground_state": {"method": "r²SCAN+rVV10", "program": "our DFT code", "energy_above_hull_meV_per_atom": 0, "magnetic_order": "none"}, "notes_on_the_results": {"notes": ["VASP then relaxed the perfect cell and five of the defect's structures in HSE06, on the same lattice but without dispersion forces. The perfect cell's atoms moved by up to 0.02 Å, which gained 0.02 eV, and the defect's structures were given the same moves beforehand. The valence-band top is the perfect cell's highest level, moved by r²SCAN's step from its k-point to the true top. The gap of 1.27 eV is HSE06's by our DFT code on r²SCAN's structure, plus the 0.03 eV by which relaxing widened it at the cell's k-point. These values leave out spin–orbit coupling, which narrows the ground state's gap by 0.18 eV.", "With r²SCAN+rVV10, VASP also relaxed the states that are stable or nearly so in a larger supercell, of 96 atoms whose images lie 14.7 Å apart, and corrected them likewise. That changed their energies by +0.02 eV at +1, −0.02 eV at 0 and −0.01 eV at −1. HSE06 wasn't run in that cell, and its energies at those charges are given the same changes.", "As the Fermi level rises through the gap, the defect's charge goes from +1 to 0. (+1/0) is shallow: no deeper state of its electron was found, and a hydrogen-like model with a calculated band mass of 0.1 free-electron masses binds it by under 0.01 eV. No negative state was found to be stable in the gap (though the crossing (+1/−1) lies only 0.23 eV inside the conduction band).", "Counting from the valence-band top, the study from r²SCAN+rVV10's energies, in HSE06's gap of 1.24 eV on r²SCAN's structure, has (+1/0) shallow, under 0.01 eV from the conduction-band bottom by a hydrogen-like model.", "At a charge of +1, it has 2 Ag at 2.71 Å, 2 Ga at 2.93 Å and 5 Te at 3.09 to 3.22 Å.", "At a charge of −1 it can rearrange, but the best such structure that was found misses being stable by 0.47 eV where it comes nearest: it has 1 Ga at 2.50 Å, 2 Ag at 2.73 to 2.85 Å and 1 Te at 3.02 Å, and one Te atom has moved 0.8 Å away from it.", "The defect's own relaxation in HSE06 gained 0.06 eV at +3, 0.03 eV at +2, 0.02 eV at +1, 0.02 eV at 0 and 0.06 eV at −1.", "The remaining notes are on the crystal's structure and ground state.", "Learned potentials relaxed some other structures of this formula and put them higher, and DFT didn't calculate them, so one may still be lower."]}, "run_times": {"this_property": ["Our DFT code, r²SCAN single point, 2 runs (8 atoms): 6 s (36 k-points) and 11 s (147 k-points) on 4 vCPUs (AMD EPYC).", "Our DFT code, r²SCAN single point with band energies, 3 runs (8 atoms): from 11 s (5×5×5 k-mesh, bands at 3 k-points) to 21 s (5×5×5 k-mesh, bands at 61 k-points) on 4 vCPUs, summing to 43 s.", "Our DFT code, HSE06 single point with band energies (8 atoms, 75 k-points, bands at 1 k-point): 46 s on 16 vCPUs (Intel Xeon 6975P-C).", "Our DFT code, HSE06 single point (8 atoms, 75 k-points): 53 s on 16 vCPUs (Intel Xeon).", "Our DFT code, r²SCAN DFPT Γ-point phonons, permittivity and Born charges with their ground state (8 atoms, 147 k-points, further k-points of its own for the field's response): 2.3 min on 16 vCPUs (AMD EPYC).", "pydefect, finite-size charge corrections, 31 runs: 2 to 3 s each on 4 vCPUs, summing to 76 s.", "Its runs, timed or not, include those on the perfect crystal, and the semilocal search for the defect's structures."]}}